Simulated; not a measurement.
{"conductor": "RuAl (CsCl type)", "grain_boundary": "asymmetric 52.2° boundary (3 -4 0)/(2 -11 10) (Σ75)", "guest": "Al in place of Ru", "series": ["Al in place of Ru at the asymmetric 52.2° boundary (3 -4 0)/(2 -11 10) (Σ75) of RuAl (CsCl type)", "1.5 guests per nm² at the asymmetric 52.2° boundary (3 -4 0)/(2 -11 10) (Σ75) of RuAl (CsCl type)"], "method_of_the_energies": "Plane-wave PAW DFT in our DFT code, at 0 K, without vibrations or spin–orbit coupling. The periodic cell has 310 atoms, and two boundaries about 16 Å apart, which an inversion makes alike. r²SCAN relaxed its atoms (to 0.015 eV/Å, on a coarser mesh, and without the program's test for saddles) and its third vector. The energies are single points on a mesh of 16 k-points in the whole zone, in a single layer along the normal, with a Gaussian smearing of 0.15 eV extrapolated to none, and with the search for lower electronic states on. Those in PBEsol and RPBE are on r²SCAN's structures, scaled evenly to each method's own bulk volume. The plane waves fade out smoothly around 450 eV in r²SCAN, 450 eV in PBEsol and 450 eV in RPBE. The segregation energy is the mean cost of moving a guest to the boundary from the perfect crystal, so a negative one favours the boundary. In the perfect crystal the guest is the same antisite, which needn't be the way in which the crystal takes up that excess. That cell is fixed, and has 144 sites and 70 k-points. Any of the host's formula units that are gained or lost count at the bulk's energy. The clean boundary has the same cutoffs and k-points.", "method_of_the_resistance": "Landauer transmission at zero bias between two semi-infinite perfect crystals, from plane-wave PAW DFT in our DFT code, in r²SCAN, PBEsol and LAK (the meta-GGA of Lebeda, Aschebrock and Kümmel), all on one structure. The junction's potential comes from a slab of 458 atoms, with about 15 Å or more of each crystal, k-points that span 38 Å or more, a Gaussian smearing of 0.1 eV and no search for lower electronic states. Each crystal's potential comes from a bulk run of its own. The plane waves fade out smoothly around 450 eV in r²SCAN, 360 eV in PBEsol and 570 eV in LAK. The conductance per area, G, is averaged over the electrons' energies at 300 K, with the atoms at rest, and is summed over 50 inequivalent k-points in r²SCAN, on a fixed mesh of 12×8. With G₁ and G₂ the perfect crystals' ballistic conductances, the specific resistance is 1/G − (1/G₁ + 1/G₂)/2, a formula that takes the arriving electrons' directions to be randomised. 1 fΩ m² is 10⁻¹⁵ Ω m². The junction is one boundary of the periodic cell, cut midway to the next on each side, and not relaxed again. The program's second, refined self-consistent run was left out.", "structure_found_by": "The clean boundary is the lowest that r²SCAN relaxed after a search on learned potentials. Each of its repeats was given 2 guests. 4 independent searches, and one more from their best, made 11,800 trials on the learned NEP89 and PET-MAD-XS, many with annealing, that varied the guests' places and the host's atoms. The learned PET-MAD ranked the best, and another learned potential annealed the lowest again. r²SCAN relaxed 9 candidates, and this is the lowest that ended soundly, as the relaxation's mesh ranked them. No larger repeat was tried, and the search kept the boundary to a layer about 10 Å thick. The host could rebuild, so the added resistance includes any change of the host's own form, and the segregation energy any gain that the clean boundary's search had missed. A guest here is one more Al atom and one Ru atom fewer, on no fixed site.", "tests": "For three lone O and C atoms at such boundaries in Ru and Cu, finer meshes at the boundary changed the segregation energy by at most 0.025 eV (2.5%). A finer sum over k-points, with 15 Å of each crystal in place of 11, changed the added resistance by at most 3% of itself. Thicker grains weren't tested with a guest. Without one, grains about 1.7 times as thick changed the resistance by 7% in MoSi2, by 4% in Cu and by under 2% in seven other conductors. On 15 ordered grain boundaries in 11 conductors, 25 Å of each crystal in the slab changed the resistance by at most 0.5%. As a second code, SIESTA with TBtrans repeated 21 of our smaller general boundaries and faults in PBEsol, on the same structures and by the same formula. Of those, 9 had guests, and all were drawn at random. Our DFT code's whole resistance differed from SIESTA's by a median 0.9%, and by at most 19%.", "lab_check": "We found no usable measurement of what a known amount of an impurity adds to a boundary's resistance. On elemental metals' clean boundaries this method missed its lab check, as in earlier studies, since real polycrystals resisted up to several times as much. These energies haven't been compared with measurements.", "geometry": {"chosen": "At random, from the boundaries with unlike planes on the two sides that fit a small periodic cell, are turned by over 15° and lie over 10° from a symmetric one, leaving out those near Σ3 to Σ11. It stands for a general boundary, but isn't a draw from a real film's.", "lower grain": {"plane": "(3 -4 0)", "along_x": "[0 0 -1]"}, "upper grain": {"plane": "(2 -11 10)", "along_x": "[-1 -2 -2]"}, "disorientation_deg": 52.2, "that_smallest_equivalent_rotation's_axis_from_the_boundary's_normal_deg": 90, "sigma": 75, "largest_strain_of_either_grain_in_the_plane_percent": 0.0, "r²SCAN_lattice_constants_A": [2.983, 2.983, 2.983]}, "doubts": ["The added resistance includes any change of the host's own form, which wasn't told apart from the guests' effect."], "guests_per_nm2": 1.5, "Al_atoms_beyond_the_formula's_per_nm2": 3.0, "segregation_energy_eV": {"r²SCAN": -1.22, "PBEsol": -1.24, "RPBE": -1.18}, "resistance": {"r²SCAN": {"specific_resistance_fOhm_m2": 1.53, "conductance_per_fOhm_m2": 0.4412, "perfect_crystal's_ballistic_conductance_per_fOhm_m2": {"lower grain": 1.36, "upper grain": 1.36}, "percent_of_channels_reflected": {"lower grain": 67.5, "upper grain": 67.6}, "percent_that_must_reflect_for_want_of_a_channel_at_the_same_wavevector_of_this_cell": {"lower grain": 4.0, "upper grain": 4.0}, "change_in_the_resistance_on_every_other_k_point_percent": -1.1}, "PBEsol": {"specific_resistance_fOhm_m2": 1.45, "conductance_per_fOhm_m2": 0.4582, "perfect_crystal's_ballistic_conductance_per_fOhm_m2": {"lower grain": 1.36, "upper grain": 1.37}, "percent_of_channels_reflected": {"lower grain": 66.3, "upper grain": 66.5}, "percent_that_must_reflect_for_want_of_a_channel_at_the_same_wavevector_of_this_cell": {"lower grain": 4.0, "upper grain": 4.0}, "change_in_the_resistance_on_every_other_k_point_percent": -0.8}, "LAK": {"specific_resistance_fOhm_m2": 1.63, "conductance_per_fOhm_m2": 0.4221, "perfect_crystal's_ballistic_conductance_per_fOhm_m2": {"lower grain": 1.35, "upper grain": 1.36}, "percent_of_channels_reflected": {"lower grain": 68.8, "upper grain": 69.0}, "percent_that_must_reflect_for_want_of_a_channel_at_the_same_wavevector_of_this_cell": {"lower grain": 4.0, "upper grain": 4.0}, "change_in_the_resistance_on_every_other_k_point_percent": 0.0}}, "its_range_across_methods_as_percent_of_their_mean": 11.9, "resistivity_that_one_such_boundary_across_a_line_every_10_nm_would_add_uOhm_cm": {"r²SCAN": 15.3, "PBEsol": 14.5, "LAK": 16.3}, "the_clean_boundary": {"r²SCAN_energy_J_m2": 1.7, "specific_resistance_fOhm_m2": {"r²SCAN": 1.34, "PBEsol": 1.28, "LAK": 1.41}}, "added_resistance": {"fOhm_m2": {"r²SCAN": 0.191, "PBEsol": 0.17, "LAK": 0.219}, "as_percent_of_the_clean": {"r²SCAN": 14.2, "PBEsol": 13.3, "LAK": 15.5}, "agreement": "Every method has the resistance rise.", "fOhm_m2_on_every_other_k_point": {"r²SCAN": 0.184, "PBEsol": 0.165, "LAK": 0.218}}, "the_boundary": {"about": "In r²SCAN, against the perfect crystal with as many atoms, so that the excess volume and the changes in pairs include the change of composition. An atom is disturbed if its dozen or so nearest neighbours lie, as a root mean square, over 0.26 Å from their places on either side, where one of the wrong element counts as missing. A guest's neighbours reach to 1.25 times its shortest bond to another element, allowing for the atoms' sizes.", "the_guest_in_the_bulk": {"sort": "in an atom's place", "neighbours_A": [["Al", 2.72], ["Al", 2.72], ["Al", 2.72], ["Al", 2.72], ["Al", 2.73], ["Al", 2.73], ["Al", 2.73], ["Al", 2.73], ["Ru", 2.87], ["Ru", 2.87], ["Ru", 2.87], ["Ru", 2.87], ["Ru", 2.87], ["Ru", 2.88]], "Voronoi_volume_A3": 14.4}, "with_the_guests": {"repeat's_area_A2": 133.5, "excess_volume_A3_per_A2": 0.33, "disturbed_atoms_per_nm2": 36.7, "thickness_of_their_layer_A": 5.4, "change_in_pairs_within_2.78_A_per_nm2": {"Al–Al": 12.7, "Al–Ru": -30.0, "Ru–Ru": 3.7}, "shortest_distances_A": {"Al–Al": {"here": 2.46, "in_the_bulk": 2.98}, "Al–Ru": {"here": 2.34, "in_the_bulk": 2.58}, "Ru–Ru": {"here": 2.42, "in_the_bulk": 2.98}}, "roomiest_hole's_distance_to_its_atoms_A": {"here": 2.13, "in_the_bulk": 1.67}}, "clean": {"repeat's_area_A2": 133.5, "excess_volume_A3_per_A2": 0.36, "disturbed_atoms_per_nm2": 35.2, "thickness_of_their_layer_A": 5.2, "change_in_pairs_within_2.78_A_per_nm2": {"Al–Al": 6.7, "Al–Ru": -33.0, "Ru–Ru": 10.5}, "shortest_distances_A": {"Al–Al": {"here": 2.46, "in_the_bulk": 2.98}, "Al–Ru": {"here": 2.38, "in_the_bulk": 2.58}, "Ru–Ru": {"here": 2.37, "in_the_bulk": 2.98}}, "roomiest_hole's_distance_to_its_atoms_A": {"here": 2.21, "in_the_bulk": 1.67}}}, "structure": {"repeat_in_the_plane_A": [[8.9491, 0.0, 0.0], [-2.983, 14.9152, 0.0]], "lower_crystal": {"fills_the_heights_below_A": -0.149, "vectors_A": [[-2.983, 0.0, 0.0], [0.0, -14.9152, 0.0], [0.0, -4.1763, 0.5966]], "atoms_A": [["Ru", 4.475, 7.458, 0.0], ["Al", 2.983, 9.546, -0.298]]}, "atoms_between_A": [["Ru", 4.472, 7.457, -0.005], ["Ru", -1.492, 7.458, 0.0], ["Ru", 1.494, 7.458, 0.005], ["Al", 2.987, 5.36, 0.262], ["Al", 5.977, 5.369, 0.282], ["Al", 0.001, 5.368, 0.284], ["Ru", 4.487, 3.288, 0.603], ["Ru", 1.495, 3.28, 0.604], ["Ru", 7.468, 3.29, 0.607], ["Al", 5.993, 1.196, 0.902], ["Al", 2.987, 1.197, 0.916], ["Al", -0.005, 1.2, 0.925], ["Ru", 4.488, 14.004, 1.155], ["Ru", 1.496, 14.016, 1.165], ["Ru", -1.501, 14.008, 1.172], ["Al", 2.963, 11.929, 1.504], ["Al", 5.969, 11.927, 1.508], ["Al", -0.008, 11.934, 1.508], ["Ru", 4.467, 9.856, 1.811], ["Ru", 1.469, 9.854, 1.82], ["Ru", -1.506, 9.85, 1.825], ["Al", -0.011, 7.748, 2.064], ["Al", 5.94, 7.748, 2.066], ["Al", 2.983, 7.761, 2.067], ["Ru", 4.453, 5.65, 2.359], ["Ru", 1.508, 5.657, 2.369], ["Ru", 7.464, 5.66, 2.384], ["Al", 2.983, 3.572, 2.716], ["Al", 5.998, 3.588, 2.725], ["Al", 0.016, 3.584, 2.734], ["Ru", 4.519, 1.51, 2.964], ["Ru", 1.495, 1.489, 2.992], ["Ru", 7.481, 1.493, 3.014], ["Al", 3.032, 14.304, 3.186], ["Al", -0.014, 14.309, 3.197], ["Al", 5.984, 14.298, 3.239], ["Ru", 4.454, 12.228, 3.596], ["Ru", -1.492, 12.219, 3.63], ["Ru", 1.471, 12.236, 3.644], ["Al", 2.96, 10.18, 3.916], ["Al", 5.927, 10.172, 3.938], ["Al", -0.043, 10.16, 3.952], ["Ru", 1.471, 8.068, 4.116], ["Ru", -1.528, 8.059, 4.131], ["Ru", 4.433, 8.076, 4.155], ["Al", 5.889, 5.971, 4.381], ["Al", 0.077, 5.951, 4.433], ["Al", 2.964, 5.963, 4.472], ["Ru", 4.5, 3.886, 4.824], ["Ru", 1.521, 3.865, 4.858], ["Ru", 7.492, 3.89, 4.875], ["Al", 3.057, 1.802, 4.985], ["Al", 6.021, 1.826, 5.102], ["Al", 0.028, 1.823, 5.115], ["Ru", 1.544, 14.589, 5.199], ["Ru", 4.522, 14.585, 5.318], ["Ru", -1.43, 14.599, 5.334], ["Al", 5.929, 12.516, 5.664], ["Al", 2.963, 12.524, 5.739], ["Al", -0.033, 12.509, 5.801], ["Al", -0.062, 8.315, 6.084], ["Al", 2.89, 8.457, 6.103], ["Ru", 1.386, 10.463, 6.103], ["Al", 5.931, 8.412, 6.113], ["Ru", 4.377, 10.531, 6.113], ["Ru", -1.571, 10.484, 6.217], ["Ru", 7.383, 6.209, 6.367], ["Ru", 4.459, 6.347, 6.602], ["Ru", 1.516, 6.305, 6.629], ["Al", 3.072, 4.232, 6.886], ["Al", 5.947, 4.175, 6.954], ["Al", 0.097, 4.129, 7.007], ["Al", 3.182, 0.007, 7.14], ["Al", 3.036, 14.88, 7.154], ["Al", 0.093, 0.067, 7.19], ["Ru", 1.724, 2.068, 7.193], ["Ru", 4.519, 2.091, 7.236], ["Ru", 7.524, 2.09, 7.347], ["Al", -0.263, 6.589, 8.278], ["Ru", 1.039, 8.727, 8.288], ["Al", 2.611, 10.734, 8.334], ["Ru", 5.017, 9.497, 8.348], ["Al", 5.971, 6.993, 8.362], ["Ru", -0.01, 11.324, 8.365], ["Ru", 4.062, 12.815, 8.385], ["Al", 3.193, 7.487, 8.403], ["Al", -1.426, 9.236, 8.474], ["Al", 6.414, 11.769, 8.557], ["Ru", -1.235, 14.014, 8.89], ["Al", 1.436, 13.344, 9.008], ["Ru", 5.749, 0.646, 9.376], ["Ru", 0.738, 1.962, 9.403], ["Al", 3.249, 1.264, 9.441], ["Ru", 4.86, 3.367, 9.472], ["Al", 5.182, 14.841, 9.484], ["Al", 7.281, 2.625, 9.785], ["Ru", -0.085, 4.644, 9.786], ["Al", 2.356, 3.975, 9.807], ["Ru", 4.042, 5.934, 10.009], ["Al", 6.464, 5.29, 10.217], ["Al", 1.423, 6.792, 10.287], ["Ru", -1.128, 7.498, 10.303], ["Ru", 2.928, 8.886, 10.404], ["Al", 0.403, 9.633, 10.577], ["Al", 5.343, 8.203, 10.579], ["Al", 4.411, 10.963, 10.608], ["Ru", 6.861, 10.292, 10.63], ["Ru", 1.953, 11.648, 10.723], ["Al", -0.567, 12.354, 10.854], ["Ru", 5.863, 13.014, 11.001], ["Al", 3.364, 13.721, 11.128], ["Ru", 0.86, 14.45, 11.223], ["Al", 1.347, 0.229, 11.297], ["Ru", 7.793, 0.942, 11.616], ["Al", 5.291, 1.676, 11.621], ["Ru", 2.827, 2.324, 11.651], ["Al", 0.381, 3.031, 11.802], ["Ru", 6.851, 3.693, 11.975], ["Al", 4.359, 4.375, 12.023], ["Ru", 1.891, 5.103, 12.055], ["Al", -0.577, 5.792, 12.181], ["Al", 3.385, 7.184, 12.326], ["Ru", 5.858, 6.486, 12.334], ["Ru", 0.896, 7.909, 12.477], ["Al", -1.601, 8.608, 12.585], ["Ru", 4.85, 9.319, 12.699], ["Al", 2.377, 9.985, 12.702], ["Ru", -0.1, 10.694, 12.81], ["Al", 6.371, 11.377, 12.939], ["Ru", 3.879, 12.045, 12.993], ["Al", 1.4, 12.742, 13.069], ["Ru", -1.104, 13.456, 13.202], ["Al", 5.368, 14.099, 13.352], ["Ru", 2.86, 14.84, 13.441], ["Al", 3.351, 0.629, 13.53], ["Ru", 0.872, 1.314, 13.647], ["Al", 7.327, 2.035, 13.865], ["Ru", 4.835, 2.718, 13.894], ["Al", 2.353, 3.417, 13.959], ["Ru", -0.119, 4.116, 14.089], ["Al", 6.338, 4.81, 14.226], ["Ru", 3.849, 5.504, 14.269], ["Al", 1.374, 6.202, 14.346], ["Ru", -1.109, 6.896, 14.465], ["Al", 5.351, 7.593, 14.582], ["Ru", 2.871, 8.289, 14.627], ["Al", 0.379, 8.994, 14.742], ["Ru", 6.845, 9.682, 14.85], ["Al", 4.357, 10.381, 14.959], ["Ru", 1.877, 11.067, 14.999], ["Al", -0.609, 11.762, 15.11], ["Ru", 5.861, 12.452, 15.238], ["Al", 3.378, 13.135, 15.301], ["Ru", 0.887, 13.839, 15.377], ["Al", -1.601, 14.548, 15.525], ["Ru", 7.842, 0.314, 15.649], ["Al", 5.353, 1.025, 15.744]], "upper_crystal": {"fills_the_heights_above_A": 15.794, "vectors_A": [[-8.9491, 0.0, 0.0], [2.983, -14.9152, 0.0], [3.9774, 1.3921, 0.1989]], "atoms_A": [["Ru", 7.839, 0.329, 15.645], ["Al", 5.353, 1.025, 15.744]]}}, "run_times": ["search for the boundary's low forms, on the learned potentials NEP89, PET-MAD-XS and PET-MAD, 5 runs: 7,595 to 7,698 s each on 32 vCPUs (AMD EPYC, Intel Xeon).", "anneals by molecular dynamics, and relaxations with a learned potential, and not DFT, 2 runs (306 to 310 atoms): 306 to 324 s each on one shared H100.", "r²SCAN relaxation of a form of the boundary, in our DFT code, 9 runs (306 to 310 atoms): 14 to 27 s each on one H100.", "r²SCAN relaxation of the guest in the perfect crystal, in our DFT code (144 atoms): 9 s on one H200.", "r²SCAN single point of the perfect supercell, in our DFT code, 2 runs (144 atoms): 6 to 78 s each on one H200.", "r²SCAN single point of the guest in the perfect crystal, in our DFT code (144 atoms): 51 s on one H200.", "PBEsol relaxation of the bulk, in our DFT code (2 atoms): 6 s on 16 vCPUs (AMD EPYC).", "PBEsol single point of the guest in the perfect crystal, in our DFT code (144 atoms): 29 s on one H200.", "PBEsol single point of the perfect supercell, in our DFT code (144 atoms): 38 s on one H200.", "RPBE relaxation of the bulk, in our DFT code (2 atoms): 6 s on 16 vCPUs (AMD EPYC).", "RPBE single point of the guest in the perfect crystal, in our DFT code (144 atoms): 31 s on one H200.", "RPBE single point of the perfect supercell, in our DFT code (144 atoms): 51 s on one H200.", "r²SCAN single point of the bicrystal with its guests, in our DFT code (310 atoms): 153 s on one H100.", "r²SCAN single points of the grains' perfect crystals, in our DFT code (2 atoms): 13 s on one H200.", "PBEsol single point of the bicrystal with its guests, in our DFT code (310 atoms): 77 s on one H100.", "PBEsol single points of the grains' perfect crystals, in our DFT code (2 atoms): 15 s on one H200.", "RPBE single point of the bicrystal with its guests, in our DFT code (310 atoms): 64 s on one H100.", "RPBE single points of the grains' perfect crystals, in our DFT code (2 atoms): 13 s on one H200.", "r²SCAN single point of the bicrystal, in our DFT code (310 atoms): 203 s on one H100.", "PBEsol single point of the bicrystal, in our DFT code (310 atoms): 52 s on one H200.", "RPBE single point of the bicrystal, in our DFT code (310 atoms): 77 s on one H200.", "r²SCAN transmission in our DFT code, 2 runs (458 atoms): 383 to 419 s each on one H100.", "PBEsol transmission in our DFT code, 2 runs (458 atoms): 302 to 316 s each on one H100.", "LAK transmission in our DFT code (458 atoms): 944 s on one H100.", "LAK transmission in our DFT code (458 atoms): 441 s on one H200."]}